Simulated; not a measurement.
{"formula": "Sc3InS6", "space_group": "R3", "property": "second-order optical susceptibility", "method": {"name": "r²SCAN perturbation theory to third order, for the electrons at low frequency with the ions held", "program": "The DFT code, with our own scripts for the figures over directions", "known_error": "In our tests on 17 crystals with gaps over 1.5 eV in r²SCAN, a main entry was typically 15% from the one measured with infrared light and at worst 3 times it, in NaNO₂, and small entries were far rougher."}, "notes": ["The response has local fields but no excitons, and keeps r²SCAN's own gap, which is about 1.8 eV on its k-mesh, though a mesh can miss the band edges.", "d is half of χ⁽²⁾, in Voigt's notation with x along a and z along c. Symmetry, and Kleinman's at low frequency, gives the entries that aren't listed, and all change sign in the inverted crystal.", "A powder's d is Kurtz and Perry's root mean square over orientations, which ignores phase matching. The largest d is a size, without its sign.", "The remaining notes are on the crystal's structure and ground state.", "The gap in r²SCAN is typically 20 to 30% too narrow, by our tests."], "structure": {"cell": {"a": 6.495, "c": 17.626}, "sites": [["Sc", "3a", 0, 0, 0], ["Sc", "3a", 0, 0, 0.1958], ["Sc", "3a", 0, 0, 0.5049], ["In", "3a", 0, 0, 0.7017], ["S", "9b", 0.0015, 0.69, 0.5972], ["S", "9b", 0.0107, 0.3102, 0.0975]], "relaxed_in": "r²SCAN", "starting_structure": "a calculated one from the Alexandria database"}, "values": {"powder_d_pm_per_V": 7.8, "largest_d_with_pump_and_harmonic_polarised_alike_pm_per_V": 9.58, "light_polarised_for_that_d": "at θ = 77° from z and φ = 31° from x", "d_pm_per_V": {"d33": -9.16, "d22": 9.01, "d31": -1.73, "d11": 0.7}, "refractive_indices_for_light_polarised": {"across c": 2.746, "along c": 2.757}, "miller_ratio_pm_per_V": 0.028}, "ground_state": {"method": "r²SCAN", "program": "dft", "energy_above_hull_meV_per_atom": 45, "magnetic_order": "none"}, "notes_on_the_results": {"notes": ["Miller's ratio is the powder's d over the cube of the mean linear susceptibility. The run bounds its own numerical error at 0.04 pm/V in an entry of d."]}, "run_times": {"this_property": ["r²SCAN DFPT Raman tensors and χ⁽²⁾ with their ground state (10 atoms, 4×4×4 k-mesh, further k-points of its own for the field's response): 2.3 min on 16 vCPUs (Intel Xeon)."]}}